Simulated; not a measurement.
{"formula": "Cu2HfGa", "space_group": "P6_3/mmc", "property": "optical response and colour of a metal", "method": {"name": "r²SCAN", "program": "dft", "known_error": "In our tests on 21 metals, its reflectance near 633 nm missed the measured one by 4 percentage points in the median, but by 19 to 28 in copper, TiN and AuAl₂, and in an earlier test by 38 in VN."}, "notes": ["The spectrum is that of independent particles, without local fields or spin–orbit coupling. The free electrons' damping isn't calculated, but taken as 0.1 eV. The transitions between bands are smeared by 0.1 eV, and their lifetimes, which would smooth peaks and dips, are left out.", "A reflectance is a flat surface's at normal incidence, and the colour is that of its mirror reflection in daylight. They and ε are means over polarisations. The film is free-standing and has that mean ε, and the sunlight is AM1.5G. The sphere is far smaller than the wavelength, and a value for a range is a mean over photon energy. The dip is the lowest clear local minimum from 390 to 750 nm, and its place is only rough.", "r²SCAN puts the filled d bands of Cu too high, so any transitions from them begin too low, in a true metal by some tenths of an eV.", "The lowest plasmon is taken as the first energy at which ε₁ rises through zero with an ε₂ under 2, or under 5 if that zero is sharp. The strongest peak of energy loss can lie far higher. Over 8 eV ε₁ often grazes zero, so the plasmon can be many eV wide, and another zero could have counted. Its energy hasn't been tested against measurement."], "caution": "The crystal's structure or ground state is in some doubt; see the notes after the results.", "values": {"unscreened_plasma_energy_of_free_electrons_eV": 4.03, "least_unscreened_plasma_energy_over_polarisations_eV": 3.8, "polarisation_of_plasmon_and_onset": "none, as they are those of the mean ε", "lowest_plasmon_eV": 14.58, "interband_onset_eV": null, "reflectance_percent": {"450 nm": 51, "550 nm": 51, "633 nm": 49, "650 nm": 47}, "permittivity_at_633_nm": {"ε1": 15, "ε2": 21}, "dip_in_reflectance": {"wavelength_nm": 700, "reflectance_percent": 43}, "interband_ε2": {"0.5 eV": 15, "0.75 eV": 17, "1 eV": 16, "1.25 eV": 19, "1.5 eV": 22, "2 eV": 22, "3 eV": 16, "5 eV": 10}, "colour_CIELAB": {"L*": 77, "a*": 0, "b*": 0, "C*": 1}, "sunlight_absorbed_by_an_opaque_piece_percent": 49, "daylight_through_a_10_nm_film_percent": 20, "width_of_hyperbolic_range_eV": 0.0, "absorption_of_a_small_sphere_in_water_um2_per_um3": {"400 to 700 nm": 11, "700 to 1350 nm": 5.3}, "mean_interband_ε2_from_800_to_2500_nm": 18}, "structure": {"cell": {"a": 4.146, "c": 7.97}, "sites": [["Cu", "4f", "1/3", "2/3", 0.591], ["Hf", "2c", "1/3", "2/3", 0.25], ["Ga", "2a", 0, 0, 0]], "relaxed_in": "r²SCAN", "starting_structure": "a calculated one from the Alexandria database"}, "ground_state": {"method": "r²SCAN", "program": "dft", "energy_above_hull_meV_per_atom": 26, "magnetic_order": "none"}, "notes_on_the_results": {"notes": ["The free electrons' plasma energy is 4.03 eV (4.1 across c and 3.8 along c). The mean ε₁ first rises through zero at 0.82 eV, but with an ε₂ of 20 that is too damped to count as a plasmon. The lowest zero that is sharp, or has little loss, is the plasmon at 14.58 eV.", "Up to 8 eV, the mean ε₂ of the transitions between bands has local peaks of 22 at 1.4 eV and 24 at 2.1 eV. It is already over 1 at 0.3 eV, the lowest energy that is looked at, so no onset is given. A clear window, in which it stays under 1 just above the plasmon, is looked for only where the plasmon lies under 5 eV.", "At 633 nm, depending on the polarisation, it reflects 50% across c and 48% along c, a contrast of 2 points.", "Between 0.5 and 5 eV, a small sphere of it in water absorbs with its most prominent peak at 1.68 eV, where its cross-section for each volume is 7.6 μm² per μm³ and ε is 5.4 + 16i for the polarisation that absorbs most. By 5 eV that cross-section has risen further, to 57. The sphere's plasmon needs ε₁ near −3.5 and a small ε₂.", "From 3.24 eV to 4.60 eV, ε₁ is negative for one polarisation and positive for another, and that is the widest of several such stretches. But to count as hyperbolic it has to be larger in size than ε₂ in both, and no such range is 0.05 eV wide. Within that stretch it comes nearest at 3.84 eV, where ε is 3.8 + 13i across c and −5.5 + 13i along c.", "The remaining notes are on the crystal's structure and ground state.", "Learned potentials relaxed some other structures of this formula and put them higher, and DFT didn't calculate them, so one may still be lower."]}, "run_times": {"this_property": ["r²SCAN single point with independent-particle optics (8 atoms, 726 k-points, 47 empty bands, k·p interpolation between the k-points): 7.9 min on 4 vCPUs (AMD EPYC)."]}}